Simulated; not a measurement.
{"formula": "Al6C3N2", "space_group": "R-3m", "property": "relaxed structure and formation energy", "method": {"name": "r²SCAN", "program": "dft", "known_error": "On alloys and other crystals with few anions or none in our tests, it missed measured formation enthalpies by 0.05 eV per atom and volumes by 1.5% on average. Its competing phases and elements may have used any of our builds. Put on one zero, their energies agreed within 0.13 meV per atom in nine of ten, but about one magnetic run in fifty ended in another state."}, "notes": ["The hull is built from a list of measured and predicted phases of these elements, in the same method. Most of those were relaxed by a learned potential and then loosely by DFT, which in a few left the potential's cell as it was.", "A label such as Al1 counts that element's sites, in the structure's order.", "The formation energy is relative to fcc Al, graphite and N₂ molecules.", "Our list of phases has no other structure of this formula, so none was compared."], "caution": "Some of these results are doubtful; see the notes after them.", "structure": {"cell": {"a": 3.257, "c": 40.257}, "sites": [["Al", "6c", 0, 0, 0.0873], ["Al", "6c", 0, 0, 0.1893], ["Al", "6c", 0, 0, 0.3087], ["C", "3a", 0, 0, 0], ["C", "6c", 0, 0, 0.1349], ["N", "6c", 0, 0, 0.2636]], "relaxed_in": "r²SCAN", "before_relaxation": {"source": "a measured one from the Crystallography Open Database", "space_group": "R-3m", "cell": {"a": 3.248, "c": 40.03}, "sites": [["Al", "6c", 0, 0, 0.0843], ["Al", "6c", 0, 0, 0.1921], ["Al", "6c", 0, 0, 0.3091], ["C", "3a", 0, 0, 0], ["C", "6c", 0, 0, 0.1346], ["N", "6c", 0, 0, 0.2598]]}}, "values": {"formation_energy_eV_per_atom": -0.632, "energy_above_hull_meV_per_atom": 101, "cohesive_energy_eV_per_atom": 5.54, "band_gap_eV": 0.0, "states_at_fermi_level_per_eV_per_atom": 0.05, "unenhanced_sommerfeld_coefficient_mJ_per_K2_per_mol_of_atoms": 0.12, "density_g_per_cm3": 3.04, "volume_Å3_per_atom": 11.2, "magnetic_order": "none", "dimensions_of_bonding": 3, "is_polar": false, "nearest_neighbours_Å": {"Al–N": 1.81, "Al–C": 1.92}, "neighbours": {"Al1": "1 C at 1.92 Å and 3 N at 2.01 Å [AlCN₃ tetrahedron]", "Al2": "4 C (3 at 1.92 and 1 at 2.19 Å) and 3 Al at 2.62 Å [AlC₄ tetrahedron, uneven bonds, angles 101 to 116°]", "Al3": "1 N at 1.81 Å and 3 C at 2.13 Å [AlNC₃ tetrahedron, angles 100 to 118°]", "C1": "6 Al at 2.13 Å", "C2": "5 Al (4 at 1.92 and 1 at 2.19 Å)", "N": "4 Al (1 at 1.81 and 3 at 2.01 Å)"}, "lowest_mixture_of_other_formulas": [{"formula": "Al4C3", "space_group": "R-3m", "share_of_atoms": 0.636, "formation_energy_eV_per_atom": -0.22, "structure_is_from": "the Materials Project"}, {"formula": "AlN", "space_group": "P6_3mc", "share_of_atoms": 0.364, "formation_energy_eV_per_atom": -1.631, "structure_is_from": "the Materials Project"}], "energy_above_that_mixture_meV_per_atom": 101}, "measured": ["Measured at an unlisted temperature: a = 3.248 Å and c = 40.030 Å (Journal of Alloys and Compounds 201, 11, 1993; COD 1536209). The relaxed volume is 1.1% larger. In the measured cell, the relaxed fractional coordinates put every atom within 0.16 Å of its measured place. One Al atom's nearest N in the measured crystal lies at 1.97 Å, and in the relaxed one those two lie 1.82 Å apart. One Al atom's nearest C in the measured crystal lies at 2.01 Å, and in the relaxed one those two lie 1.92 Å apart. Either the calculation or the measurement may be at fault, since published coordinates are often much less sure than the cell.", "Measured: density 3.076 g/cm³ (X-ray density, X-ray diffraction).", "Measured: density 3.04 g/cm³.", "Measured: volume 11.08 Å³/atom (diffraction)."], "notes_on_the_results": {"notes": ["DFT reaches this structure both by itself and after a learned potential has taken the relaxation's first steps. No distortion of lower symmetry was looked for, except any that an order of spins or orbitals brings, so the crystal may be unstable against one.", "The states at the Fermi level are averaged over about 0.1 eV. Its bands overlap so little that this average may be what gives it most of them, so they and the Sommerfeld coefficient are only rough.", "Through its 1 C and 3 N, Al1 shares corners with 13 Al (Al–C/N–Al 101 to 180°). Through its 4 C, Al2 shares edges with 3 Al, and corners with 10 Al (Al–C–Al 101 to 180°). Through its 3 C and 1 N, Al3 shares edges with 3 Al, and corners with 12 Al (Al–N/C–Al 100 to 180°).", "The relaxed crystal is itself among the listed phases, one from the Materials Project, and the Materials Project or the COD lists a sample in its space group.", "No moments survive from a start with parallel spins.", "Any gap is under 0.05 eV, as the valence and conduction bands touch or nearly do. They are at most 0.02 eV apart.", "Its bands, in r²SCAN, touch or overlap only slightly, and that functional can close a real gap."]}, "run_times": {"relaxation_and_ground_state": ["r²SCAN single point, 5 runs (11 atoms): from 6 s (289 k-points, light settings) to 11 s (100 k-points, spin-polarised) on 4 vCPUs (AMD EPYC), summing to 47 s.", "r²SCAN relaxation (11 atoms, 361 k-points, 5 steps): 5 s on 16 vCPUs (AMD EPYC).", "r²SCAN relaxation (11 atoms, 169 k-points, 5 steps): 9 s on 4 vCPUs (AMD EPYC).", "r²SCAN single point with band energies, 2 runs (11 atoms, 361 k-points): 6 s (bands at 166 k-points) and 12 s (bands at 625 k-points) on 16 vCPUs (AMD EPYC).", "r²SCAN single point with band energies (11 atoms, 361 k-points, bands at 19 k-points): 9 s on 4 vCPUs (AMD EPYC).", "Together these used 10 vCPU-minutes."]}}